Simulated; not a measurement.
{"series": "Core levels after adsorption of Hf(OEt)4 on the close-packed faces of bare metals", "what_changes": "the metal", "about": "These values are gathered from the members' own records, and the series may have further members that aren't given here. A pair of members is compared in the methods that have both. The methods disagree on it if two put it in opposite orders, each by more than any stated margin, and it's otherwise too close to tell if one is within that margin. Signs are counted likewise. A percentage is null where the mean size is within the margin. Agreement between methods doesn't show that they're right.", "quantities": [{"quantity": "Hf 4f7/2 binding energy from the Fermi level, in eV", "methods_and_checks": ["Plane-wave PAW DFT in VASP 6.6.1, as the difference of total energies with and without a core hole, corrected on a surface for the hole's periodic images. Each functional takes the same structure, which r²SCAN+rVV10 in our DFT code relaxed, mostly from a learned potential's proposal. Each element's binding energies are tied to one measured line, so the functionals' agreement on their size shows little, and it's their changes between members that test them. The runs have a frozen core, and on our test molecules r²SCAN's 2p shifts of Al, Si, P and S were on average 6 to 7% larger than all-electron PySCF's, by up to 0.6 eV, and some metals' were off by as large a share or more. A small shift whose initial- and final-state parts nearly cancel can be off by a larger one. A member with unlike atoms of an element gives the sort that its note names. Unless the quantity names an element, that atom can be of another element from one member to the next, as the one that binds comes first. Outside metals each face has its own zero, its vacuum level, so a change of binding energy between faces includes that of their potentials, and spectra wouldn't show it as it stands. Members can differ in their site and coverage, and their own records have the known errors."], "members": [{"member": "bare Mo(110)", "note": "4f7/2 of Hf in Hf(OEt)4, bonded to 4 O, and to Mo of the surface; its sort is unchecked against measurements", "r²SCAN": 15.18, "RPBE": 15.1, "PBEsol": 15.0}, {"member": "bare Ru(0001)", "note": "4f7/2 of Hf in Hf(OEt)4, bonded to 4 O, and to Ru of the surface; its sort is unchecked against measurements", "r²SCAN": 15.23, "RPBE": 15.13, "PBEsol": 15.01}], "agreement": {"margin": 0.1, "all methods": {"on_each_member's_sign": {"agree": 2, "disagree": 0}, "on_each_pair's_order": {"agree": 0, "disagree": 0, "too_close_to_tell": 1}}, "RPBE against r²SCAN": {"on_each_member's_sign": {"agree": 2, "disagree": 0}, "on_each_pair's_order": {"agree": 0, "disagree": 0, "too_close_to_tell": 1}, "mean_difference": -0.09, "mean_absolute_difference_as_percent_of_the_mean_size": 0.6, "mean_absolute_difference_in_changes_between_members_as_percent_of_their_mean_size": null}, "PBEsol against r²SCAN": {"on_each_member's_sign": {"agree": 2, "disagree": 0}, "on_each_pair's_order": {"agree": 0, "disagree": 0, "too_close_to_tell": 1}, "mean_difference": -0.2, "mean_absolute_difference_as_percent_of_the_mean_size": 1.3, "mean_absolute_difference_in_changes_between_members_as_percent_of_their_mean_size": null}}}, {"quantity": "shift from free Hf(OEt)4's Hf bonded to 4 O, in eV", "methods_and_checks": ["Plane-wave PAW DFT in VASP 6.6.1, as the difference of total energies with and without a core hole, corrected on a surface for the hole's periodic images. Each functional takes the same structure, which r²SCAN+rVV10 in our DFT code relaxed, mostly from a learned potential's proposal. Each element's binding energies are tied to one measured line, so the functionals' agreement on their size shows little, and it's their changes between members that test them. The runs have a frozen core, and on our test molecules r²SCAN's 2p shifts of Al, Si, P and S were on average 6 to 7% larger than all-electron PySCF's, by up to 0.6 eV, and some metals' were off by as large a share or more. A small shift whose initial- and final-state parts nearly cancel can be off by a larger one. A member with unlike atoms of an element gives the sort that its note names. Unless the quantity names an element, that atom can be of another element from one member to the next, as the one that binds comes first. Outside metals each face has its own zero, its vacuum level, so a change of binding energy between faces includes that of their potentials, and spectra wouldn't show it as it stands. Members can differ in their site and coverage, and their own records have the known errors."], "members": [{"member": "bare Mo(110)", "note": "4f7/2 of Hf in Hf(OEt)4, bonded to 4 O, and to Mo of the surface; counted from free Hf(OEt)4's Hf bonded to 4 O; its sort is unchecked against measurements", "r²SCAN": -1.54, "RPBE": -1.52, "PBEsol": -1.29}, {"member": "bare Ru(0001)", "note": "4f7/2 of Hf in Hf(OEt)4, bonded to 4 O, and to Ru of the surface; counted from free Hf(OEt)4's Hf bonded to 4 O; its sort is unchecked against measurements", "r²SCAN": -1.07, "RPBE": -1.07, "PBEsol": -0.84}], "agreement": {"margin": 0.1, "all methods": {"on_each_member's_sign": {"agree": 2, "disagree": 0}, "on_each_pair's_order": {"agree": 1, "disagree": 0}}, "RPBE against r²SCAN": {"on_each_member's_sign": {"agree": 2, "disagree": 0}, "on_each_pair's_order": {"agree": 1, "disagree": 0}, "mean_difference": 0.01, "mean_absolute_difference_as_percent_of_the_mean_size": 0.8, "mean_absolute_difference_in_changes_between_members_as_percent_of_their_mean_size": 4.3}, "PBEsol against r²SCAN": {"on_each_member's_sign": {"agree": 2, "disagree": 0}, "on_each_pair's_order": {"agree": 1, "disagree": 0}, "mean_difference": 0.24, "mean_absolute_difference_as_percent_of_the_mean_size": 18.4, "mean_absolute_difference_in_changes_between_members_as_percent_of_their_mean_size": 4.3}}}, {"quantity": "O 1s binding energy from the Fermi level, in eV", "methods_and_checks": ["Plane-wave PAW DFT in VASP 6.6.1, as the difference of total energies with and without a core hole, corrected on a surface for the hole's periodic images. Each functional takes the same structure, which r²SCAN+rVV10 in our DFT code relaxed, mostly from a learned potential's proposal. Each element's binding energies are tied to one measured line, so the functionals' agreement on their size shows little, and it's their changes between members that test them. The runs have a frozen core, and on our test molecules r²SCAN's 2p shifts of Al, Si, P and S were on average 6 to 7% larger than all-electron PySCF's, by up to 0.6 eV, and some metals' were off by as large a share or more. A small shift whose initial- and final-state parts nearly cancel can be off by a larger one. A member with unlike atoms of an element gives the sort that its note names. Unless the quantity names an element, that atom can be of another element from one member to the next, as the one that binds comes first. Outside metals each face has its own zero, its vacuum level, so a change of binding energy between faces includes that of their potentials, and spectra wouldn't show it as it stands. Members can differ in their site and coverage, and their own records have the known errors."], "members": [{"member": "bare Mo(110)", "note": "1s of O in Hf(OEt)4, bonded to C and Hf, and to Mo of the surface; its sort is unchecked against measurements", "r²SCAN": 531.44, "RPBE": 531.44, "PBEsol": 531.59}, {"member": "bare Ru(0001)", "note": "1s of O in Hf(OEt)4, bonded to C and Hf, and to Ru of the surface; its sort is unchecked against measurements", "r²SCAN": 530.98, "RPBE": 530.98, "PBEsol": 531.13}], "agreement": {"margin": 0.1, "all methods": {"on_each_member's_sign": {"agree": 2, "disagree": 0}, "on_each_pair's_order": {"agree": 1, "disagree": 0}}, "RPBE against r²SCAN": {"on_each_member's_sign": {"agree": 2, "disagree": 0}, "on_each_pair's_order": {"agree": 1, "disagree": 0}, "mean_difference": 0.0, "mean_absolute_difference_as_percent_of_the_mean_size": 0.0, "mean_absolute_difference_in_changes_between_members_as_percent_of_their_mean_size": 0.0}, "PBEsol against r²SCAN": {"on_each_member's_sign": {"agree": 2, "disagree": 0}, "on_each_pair's_order": {"agree": 1, "disagree": 0}, "mean_difference": 0.15, "mean_absolute_difference_as_percent_of_the_mean_size": 0.0, "mean_absolute_difference_in_changes_between_members_as_percent_of_their_mean_size": 0.0}}}, {"quantity": "shift from free Hf(OEt)4's O bonded to C and Hf, in eV", "methods_and_checks": ["Plane-wave PAW DFT in VASP 6.6.1, as the difference of total energies with and without a core hole, corrected on a surface for the hole's periodic images. Each functional takes the same structure, which r²SCAN+rVV10 in our DFT code relaxed, mostly from a learned potential's proposal. Each element's binding energies are tied to one measured line, so the functionals' agreement on their size shows little, and it's their changes between members that test them. The runs have a frozen core, and on our test molecules r²SCAN's 2p shifts of Al, Si, P and S were on average 6 to 7% larger than all-electron PySCF's, by up to 0.6 eV, and some metals' were off by as large a share or more. A small shift whose initial- and final-state parts nearly cancel can be off by a larger one. A member with unlike atoms of an element gives the sort that its note names. Unless the quantity names an element, that atom can be of another element from one member to the next, as the one that binds comes first. Outside metals each face has its own zero, its vacuum level, so a change of binding energy between faces includes that of their potentials, and spectra wouldn't show it as it stands. Members can differ in their site and coverage, and their own records have the known errors."], "members": [{"member": "bare Mo(110)", "note": "1s of O in Hf(OEt)4, bonded to C and Hf, and to Mo of the surface; counted from free Hf(OEt)4's O bonded to C and Hf (the mean of 4 such atoms, at 536.63 eV in r²SCAN, which lie from 536.56 to 536.74); its sort is unchecked against measurements", "r²SCAN": -0.56, "RPBE": -0.61, "PBEsol": -0.41}, {"member": "bare Ru(0001)", "note": "1s of O in Hf(OEt)4, bonded to C and Hf, and to Ru of the surface; counted from free Hf(OEt)4's O bonded to C and Hf (the mean of 4 such atoms, at 536.63 eV in r²SCAN, which lie from 536.56 to 536.74); its sort is unchecked against measurements", "r²SCAN": -0.6, "RPBE": -0.65, "PBEsol": -0.44}], "agreement": {"margin": 0.1, "all methods": {"on_each_member's_sign": {"agree": 2, "disagree": 0}, "on_each_pair's_order": {"agree": 0, "disagree": 0, "too_close_to_tell": 1}}, "RPBE against r²SCAN": {"on_each_member's_sign": {"agree": 2, "disagree": 0}, "on_each_pair's_order": {"agree": 0, "disagree": 0, "too_close_to_tell": 1}, "mean_difference": -0.05, "mean_absolute_difference_as_percent_of_the_mean_size": 8.6, "mean_absolute_difference_in_changes_between_members_as_percent_of_their_mean_size": null}, "PBEsol against r²SCAN": {"on_each_member's_sign": {"agree": 2, "disagree": 0}, "on_each_pair's_order": {"agree": 0, "disagree": 0, "too_close_to_tell": 1}, "mean_difference": 0.155, "mean_absolute_difference_as_percent_of_the_mean_size": 26.7, "mean_absolute_difference_in_changes_between_members_as_percent_of_their_mean_size": null}}}, {"quantity": "C 1s binding energy from the Fermi level, in eV", "methods_and_checks": ["Plane-wave PAW DFT in VASP 6.6.1, as the difference of total energies with and without a core hole, corrected on a surface for the hole's periodic images. Each functional takes the same structure, which r²SCAN+rVV10 in our DFT code relaxed, mostly from a learned potential's proposal. Each element's binding energies are tied to one measured line, so the functionals' agreement on their size shows little, and it's their changes between members that test them. The runs have a frozen core, and on our test molecules r²SCAN's 2p shifts of Al, Si, P and S were on average 6 to 7% larger than all-electron PySCF's, by up to 0.6 eV, and some metals' were off by as large a share or more. A small shift whose initial- and final-state parts nearly cancel can be off by a larger one. A member with unlike atoms of an element gives the sort that its note names. Unless the quantity names an element, that atom can be of another element from one member to the next, as the one that binds comes first. Outside metals each face has its own zero, its vacuum level, so a change of binding energy between faces includes that of their potentials, and spectra wouldn't show it as it stands. Members can differ in their site and coverage, and their own records have the known errors."], "members": [{"member": "bare Mo(110)", "note": "1s of C in Hf(OEt)4, bonded to 2 H, O and C; its sort is unchecked against measurements", "r²SCAN": 286.13, "RPBE": 286.09, "PBEsol": 286.05}, {"member": "bare Ru(0001)", "note": "1s of C in Hf(OEt)4, bonded to 2 H, O and C; its sort is unchecked against measurements", "r²SCAN": 285.83, "RPBE": 285.79, "PBEsol": 285.74}], "agreement": {"margin": 0.1, "all methods": {"on_each_member's_sign": {"agree": 2, "disagree": 0}, "on_each_pair's_order": {"agree": 1, "disagree": 0}}, "RPBE against r²SCAN": {"on_each_member's_sign": {"agree": 2, "disagree": 0}, "on_each_pair's_order": {"agree": 1, "disagree": 0}, "mean_difference": -0.04, "mean_absolute_difference_as_percent_of_the_mean_size": 0.0, "mean_absolute_difference_in_changes_between_members_as_percent_of_their_mean_size": 0.0}, "PBEsol against r²SCAN": {"on_each_member's_sign": {"agree": 2, "disagree": 0}, "on_each_pair's_order": {"agree": 1, "disagree": 0}, "mean_difference": -0.085, "mean_absolute_difference_as_percent_of_the_mean_size": 0.0, "mean_absolute_difference_in_changes_between_members_as_percent_of_their_mean_size": 3.3}}}, {"quantity": "shift from free Hf(OEt)4's C bonded to 2 H, O and C, in eV", "methods_and_checks": ["Plane-wave PAW DFT in VASP 6.6.1, as the difference of total energies with and without a core hole, corrected on a surface for the hole's periodic images. Each functional takes the same structure, which r²SCAN+rVV10 in our DFT code relaxed, mostly from a learned potential's proposal. Each element's binding energies are tied to one measured line, so the functionals' agreement on their size shows little, and it's their changes between members that test them. The runs have a frozen core, and on our test molecules r²SCAN's 2p shifts of Al, Si, P and S were on average 6 to 7% larger than all-electron PySCF's, by up to 0.6 eV, and some metals' were off by as large a share or more. A small shift whose initial- and final-state parts nearly cancel can be off by a larger one. A member with unlike atoms of an element gives the sort that its note names. Unless the quantity names an element, that atom can be of another element from one member to the next, as the one that binds comes first. Outside metals each face has its own zero, its vacuum level, so a change of binding energy between faces includes that of their potentials, and spectra wouldn't show it as it stands. Members can differ in their site and coverage, and their own records have the known errors."], "members": [{"member": "bare Mo(110)", "note": "1s of C in Hf(OEt)4, bonded to 2 H, O and C; counted from free Hf(OEt)4's C bonded to 2 H, O and C; its sort is unchecked against measurements", "r²SCAN": -1.09, "RPBE": -1.21, "PBEsol": -1.06}, {"member": "bare Ru(0001)", "note": "1s of C in Hf(OEt)4, bonded to 2 H, O and C; counted from free Hf(OEt)4's C bonded to 2 H, O and C; its sort is unchecked against measurements", "r²SCAN": -0.97, "RPBE": -1.08, "PBEsol": -0.93}], "agreement": {"margin": 0.1, "all methods": {"on_each_member's_sign": {"agree": 2, "disagree": 0}, "on_each_pair's_order": {"agree": 1, "disagree": 0}}, "RPBE against r²SCAN": {"on_each_member's_sign": {"agree": 2, "disagree": 0}, "on_each_pair's_order": {"agree": 1, "disagree": 0}, "mean_difference": -0.115, "mean_absolute_difference_as_percent_of_the_mean_size": 11.2, "mean_absolute_difference_in_changes_between_members_as_percent_of_their_mean_size": 8.3}, "PBEsol against r²SCAN": {"on_each_member's_sign": {"agree": 2, "disagree": 0}, "on_each_pair's_order": {"agree": 1, "disagree": 0}, "mean_difference": 0.035, "mean_absolute_difference_as_percent_of_the_mean_size": 3.4, "mean_absolute_difference_in_changes_between_members_as_percent_of_their_mean_size": 8.3}}}, {"quantity": "shift from free Hf(OEt)4's C bonded to 3 H and C, in eV", "methods_and_checks": ["Plane-wave PAW DFT in VASP 6.6.1, as the difference of total energies with and without a core hole, corrected on a surface for the hole's periodic images. Each functional takes the same structure, which r²SCAN+rVV10 in our DFT code relaxed, mostly from a learned potential's proposal. Each element's binding energies are tied to one measured line, so the functionals' agreement on their size shows little, and it's their changes between members that test them. The runs have a frozen core, and on our test molecules r²SCAN's 2p shifts of Al, Si, P and S were on average 6 to 7% larger than all-electron PySCF's, by up to 0.6 eV, and some metals' were off by as large a share or more. A small shift whose initial- and final-state parts nearly cancel can be off by a larger one. A member with unlike atoms of an element gives the sort that its note names. Unless the quantity names an element, that atom can be of another element from one member to the next, as the one that binds comes first. Outside metals each face has its own zero, its vacuum level, so a change of binding energy between faces includes that of their potentials, and spectra wouldn't show it as it stands. Members can differ in their site and coverage, and their own records have the known errors."], "members": [{"member": "bare Mo(110)", "note": "1s of C in Hf(OEt)4, bonded to 3 H and C; the mean of 1 at -0.92 and 3 at -0.36 in r²SCAN; counted from free Hf(OEt)4's C bonded to 3 H and C (the one at 290.43 eV in r²SCAN, 1.52 Å from its heavy neighbour) and free Hf(OEt)4's C bonded to 3 H and C; its own record has a doubt; its sort is unchecked against measurements", "r²SCAN": -0.5, "RPBE": -0.58, "PBEsol": -0.46}, {"member": "bare Ru(0001)", "note": "1s of C in Hf(OEt)4, bonded to 3 H and C; counted from free Hf(OEt)4's C bonded to 3 H and C; its sort is unchecked against measurements", "r²SCAN": -0.95, "RPBE": -1.06, "PBEsol": -0.93}], "agreement": {"margin": 0.1, "all methods": {"on_each_member's_sign": {"agree": 2, "disagree": 0}, "on_each_pair's_order": {"agree": 1, "disagree": 0}}, "RPBE against r²SCAN": {"on_each_member's_sign": {"agree": 2, "disagree": 0}, "on_each_pair's_order": {"agree": 1, "disagree": 0}, "mean_difference": -0.095, "mean_absolute_difference_as_percent_of_the_mean_size": 13.1, "mean_absolute_difference_in_changes_between_members_as_percent_of_their_mean_size": 6.7}, "PBEsol against r²SCAN": {"on_each_member's_sign": {"agree": 2, "disagree": 0}, "on_each_pair's_order": {"agree": 1, "disagree": 0}, "mean_difference": 0.03, "mean_absolute_difference_as_percent_of_the_mean_size": 4.1, "mean_absolute_difference_in_changes_between_members_as_percent_of_their_mean_size": 4.4}}}, {"quantity": "shift from the substrate's own line, of a surface atom that the species has changed, in eV", "methods_and_checks": ["Plane-wave PAW DFT in VASP 6.6.1, as the difference of total energies with and without a core hole, corrected on a surface for the hole's periodic images. Each functional takes the same structure, which r²SCAN+rVV10 in our DFT code relaxed, mostly from a learned potential's proposal. Each element's binding energies are tied to one measured line, so the functionals' agreement on their size shows little, and it's their changes between members that test them. The runs have a frozen core, and on our test molecules r²SCAN's 2p shifts of Al, Si, P and S were on average 6 to 7% larger than all-electron PySCF's, by up to 0.6 eV, and some metals' were off by as large a share or more. A small shift whose initial- and final-state parts nearly cancel can be off by a larger one. A member with unlike atoms of an element gives the sort that its note names. Unless the quantity names an element, that atom can be of another element from one member to the next, as the one that binds comes first. Outside metals each face has its own zero, its vacuum level, so a change of binding energy between faces includes that of their potentials, and spectra wouldn't show it as it stands. Members can differ in their site and coverage, and their own records have the known errors."], "members": [{"member": "bare Mo(110)", "note": "3d5/2 of surface Mo bonded to 10 Mo, and to O of the species; its sort is unchecked against measurements", "r²SCAN": 0.07, "RPBE": 0.03, "PBEsol": 0.04}, {"member": "bare Ru(0001)", "note": "3d5/2 of surface Ru bonded to 9 Ru, and to O of the species; its sort is unchecked against measurements", "r²SCAN": -0.14, "RPBE": -0.14, "PBEsol": -0.1}], "agreement": {"margin": 0.1, "all methods": {"on_each_member's_sign": {"agree": 0, "disagree": 0, "too_close_to_tell": 2}, "on_each_pair's_order": {"agree": 1, "disagree": 0}}, "RPBE against r²SCAN": {"on_each_member's_sign": {"agree": 1, "disagree": 0, "too_close_to_tell": 1}, "on_each_pair's_order": {"agree": 1, "disagree": 0}, "mean_difference": -0.02, "mean_absolute_difference_as_percent_of_the_mean_size": 19.0, "mean_absolute_difference_in_changes_between_members_as_percent_of_their_mean_size": 19.0}, "PBEsol against r²SCAN": {"on_each_member's_sign": {"agree": 0, "disagree": 0, "too_close_to_tell": 2}, "on_each_pair's_order": {"agree": 1, "disagree": 0}, "mean_difference": 0.005, "mean_absolute_difference_as_percent_of_the_mean_size": 33.3, "mean_absolute_difference_in_changes_between_members_as_percent_of_their_mean_size": 33.3}}}]}